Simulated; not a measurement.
{"formula": "HfO2", "space_group": "Fm-3m", "property": "core-level binding energy in X-ray photoemission", "of": {"line": "O 1s"}, "method": {"name": "HSE06 without the valence electrons' spin–orbit coupling, with a core electron taken out of one atom in a supercell of 48 atoms, and the valence electrons relaxed (ΔSCF)", "program": "dft", "known_error": "In our tests without moments, this calculation in HSE06 missed 25 measured lines of B to Ti by 0.45 eV on average, mostly on the low side."}, "notes": ["The hole leaves the supercell charged. The DFT code adds 0.53 eV for its periodic images, with the electrons' permittivity of 4.9 that it gives in r²SCAN.", "Counted from the valence band's top, an energy tells as much of that top as of the atom's charge, and a spectrum that is counted from the Fermi level would lie higher.", "The energies are the calculation's own, with no measured line to set their scale. In the supercell, the DFT code's search for a lower state of the electrons was off. Satellites, vibrations and surfaces are left out.", "The remaining notes are on the crystal's structure and ground state.", "The gap in r²SCAN is typically 20 to 30% too narrow, by our tests."], "structure": {"cell": {"a": 5.058}, "sites": [["Hf", "4a", 0, 0, 0], ["O", "8c", 0.25, 0.25, 0.25]], "relaxed_in": "r²SCAN", "starting_structure": "a calculated one from the Materials Project"}, "values": {"binding_energy_from_the_valence_band_top_eV": 526.94, "counted_from": "the valence band's top"}, "ground_state": {"method": "r²SCAN", "program": "dft", "energy_above_hull_meV_per_atom": 81, "magnetic_order": "none"}, "notes_on_the_results": {"notes": ["The same calculation in plain r²SCAN gives 528.31 eV. Part of that difference is the core's own, and alike in all of the element's crystals.", "The remaining notes are on the crystal's structure and ground state.", "The crystal lies 81 meV per atom above another structure of this formula, a measured one (COD 1528988) in space group P2_1/c."]}, "run_times": {"this_property": ["HSE06 single point (3 atoms, 128 k-points): 5 s on 16 vCPUs (AMD EPYC).", "r²SCAN DFPT permittivity and Born charges with their ground state (3 atoms, 7×7×7 k-mesh, further k-points of its own for the field's response): 7 s on 4 vCPUs (AMD EPYC).", "pydefect, image-charge correction: 2 s on 4 vCPUs (Intel Xeon).", "HSE06 ΔSCF core-level binding energy from a ground state and a spin-polarised core-hole run (48 atoms, 2×2×2 k-mesh): 6.7 min on 16 vCPUs (AMD EPYC).", "r²SCAN single point (3 atoms, 128 k-points): 5 s on 4 vCPUs (AMD EPYC).", "r²SCAN ΔSCF core-level binding energy from a ground state and a spin-polarised core-hole run (48 atoms, 2×2×2 k-mesh): 24 s on 16 vCPUs (AMD EPYC).", "Together these used 1.9 vCPU-hours."]}}